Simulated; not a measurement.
{"material": "Zr₃Cu₄Si₂ on AlGaAs₂(001)", "family": "metallic compounds on III–V and II–VI semiconductors", "design": {"semiconductor": "AlGaAs2", "face": "(001)", "contact": "Zr3Cu4Si2"}, "name": "Zr₃Cu₄Si₂ on AlGaAs₂(001)", "semiconductor": "AlGaAs2", "semiconductor_face": "(001)", "contact": "Zr3Cu4Si2", "contact_structure": "relaxed from COD 1539121", "contact_space_group": "P-62m", "spin": "none, so any magnetic order is left out", "terminating_element": null, "segregated_element": null, "method": "Periodic cells of alternating semiconductor and contact, each with two interfaces and its own orientation of the contact, which takes the strain. The learned potential PET-MAD chose each cell's endings and arrangement. Our DFT code then relaxed all but the semiconductor's middle in r²SCAN (PAW, 480 eV). A barrier joins r²SCAN's Fermi level to the bulk's HSE06 band edges through the electrostatic potential in that middle, with spin–orbit coupling in the valence edge. It and the interface energy are means of the cell's two interfaces. The interface energy is against the bulk semiconductor and the strained contact, whose strain energy is the learned potential's, at the chemical potentials given, which are in the middle of any range that is left free, and against the pure element for any added atoms. That with no reservoir has each cell at the potentials that favour it least, of those that the two crystals allow with the difference between the two mixed elements held as given. A relaxation has settled once its forces are under 0.12 eV/Å and the next step promises under 0.03 eV, or once they are under 0.35 eV/Å and two steps have gained under 0.03 eV.", "check_against_measurements": {"summary": "This method failed its comparison with measurements on such contacts. Against 47 published barriers of cleanly laid contacts on III–V crystals, nearly all pure metals and two on an antimony-covered face, it was 0.30 eV off (root mean square), and 0.19 eV too low on average. The difference between two contacts on one crystal was 0.22 eV off, which is worse than the 0.17 eV of predicting none, though the difference between two semiconductors under one metal did beat that. These compounds, the ordered alloys and interface energies are unchecked. So these values are this method's, and aren't known to be a real contact's.", "properties": {}}, "notes": ["with one cell, the barrier is that of the arrangement found, and another search could give a different one", "arsenic's chemical potential is against its layers as r²SCAN relaxed them, which lie much further apart than in grey arsenic", "every interface is clean and at 0 K; the search lets the outer 3 to 4 Å of each crystal mix, which for a reactive metal can take up most or all of the contact, as that may be only 11 Å thick", "the search is short and can miss the lowest arrangement, and the barriers have no image lowering or band bending", "the k-mesh is shifted to leave out the zone's centre, so states at a band's very edge aren't sampled; a negative barrier means that the Fermi level lies in the band, and its size is rough", "VASP supplied the band edges' small steps from the k-mesh to the true extrema, and the spin–orbit shift", "the two mixed elements' chemical potentials differ as the energies of formation of AlAs and GaAs do, or as nearly as the contact allows", "AlGaAs₂ is an ordered crystal, which stands for the alloy with equal parts", "a parent compound's calculated gap is 0.2 to 0.4 eV too narrow, so this crystal's is probably narrower than the real alloy's"], "caution": "Some of these results are doubtful; see the notes after them.", "electron_barrier_eV": 0.78, "hole_barrier_eV": 0.96, "hse06_band_gap_eV": 1.74, "interface_energy_J_per_m2": 0.58, "interface_energy_with_no_reservoir_J_per_m2": 1.44, "values_are": "means over the cells", "cells_without_a_result": 0, "barrier_standard_error_eV": 0.26, "barrier_standard_error_is": "from the difference between a cell's two interfaces", "chemical_potentials_against_the_elements_eV": {"Al": -0.79, "Ga": -0.45, "As": -0.45, "Zr": -0.57, "Cu": -0.42, "Si": -0.85}, "cells": [{"contact_face": "(10-10)", "contact_strains_percent": [0.6, -4.9], "area_angstrom2": 96.7, "formula": "Al24As54Cu32Ga27Si16Zr32", "electron_barrier_eV": 0.78, "hole_barrier_eV": 0.96, "interface_energy_J_per_m2": 0.58, "rough_electron_barriers_at_the_semiconductors_upper_and_lower_faces_from_the_field_in_its_middle_eV": [1.04, 0.53], "k_mesh": [4, 2, 1], "largest_force_eV_per_angstrom": 0.039, "relaxation_settled": true, "thickest_mixed_layer_angstrom": 0.8, "contact_atoms": 80, "contact_atoms_over_3.6_angstrom_from_the_semiconductors": 48, "structure_from_the_learned_potential": {"lattice_angstrom": [[8.029, 0.0, 0.0], [0.0, 12.044, 0.0], [0.006, 4.372, 37.337]], "species": ["Cu", "Cu", "Zr", "Zr", "Cu", "Cu", "Cu", "Cu", "Zr", "Zr", "Cu", "Cu", "Cu", "Cu", "Cu", "Cu", "Si", "Si", "Si", "Si", "Zr", "Zr", "Zr", "Zr", "Zr", "Zr", "Zr", "Zr", "As", "As", "Ga", "Ga", "As", "As", "As", "As", "Al", "Al", "Al", "Al", "Al", "Al", "As", "As", "As", "As", "As", "As", "Ga", "Ga", "Ga", "Ga", "Ga", "Ga", "As", "As", "As", "As", "As", "As", "Al", "Al", "Al", "Al", "Al", "Al", "As", "As", "As", "As", "As", "As", "Ga", "Ga", "Ga", "Ga", "Ga", "Ga", "As", "As", "As", "As", "As", "As", "Al", "Al", "Al", "Al", "Al", "Al", "As", "As", "As", "As", "As", "As", "Ga", "Ga", "Ga", "Ga", "Ga", "Ga", "As", "As", "As", "As", "As", "As", "Al", "Al", "Al", "Al", "Al", "Al", "As", "As", "As", "As", "As", "As", "Ga", "Ga", "Ga", "Ga", "Ga", "Ga", "Ga", "As", "As", "Zr", "Zr", "As", "As", "As", "As", "Zr", "Zr", "Zr", "Zr", "Zr", "Zr", "Si", "Si", "Si", "Si", "Cu", "Cu", "Cu", "Cu", "Zr", "Zr", "Cu", "Cu", "Cu", "Cu", "Cu", "Cu", "Cu", "Zr", "Zr", "Cu", "Cu", "Cu", "Cu", "Cu", "Si", "Si", "Si", "Si", "Zr", "Zr", "Zr", "Zr", "Zr", "Zr", "Zr", "Zr", "Si", "Si", "Si", "Si", "Cu", "Cu", "Cu", "Cu"], "cartesian_positions_angstrom": [[6.014, 5.953, -16.228], [1.999, 5.955, -16.233], [-0.007, 2.277, -16.227], [4.006, 2.278, -16.227], [4.009, 10.55, -16.102], [-0.005, 10.55, -16.102], [2.001, 12.07, -16.149], [6.015, 12.068, -16.147], [4.003, 7.958, -16.03], [-0.005, 7.959, -16.03], [4.007, 4.899, -15.564], [8.024, 4.899, -15.564], [2.002, 9.745, -14.807], [6.016, 9.745, -14.809], [2.0, 3.909, -14.755], [6.015, 3.908, -14.758], [1.999, 1.632, -14.445], [6.014, 1.632, -14.445], [2.0, 7.295, -14.277], [6.014, 7.299, -14.278], [-0.007, 11.873, -13.887], [4.008, 11.873, -13.886], [4.008, 5.903, -12.912], [-0.009, 5.903, -12.912], [-0.009, 2.852, -12.941], [4.006, 2.852, -12.941], [4.008, 8.849, -12.908], [8.022, 8.849, -12.908], [2.001, 10.679, -12.342], [6.016, 10.679, -12.342], [2.003, 1.005, -12.07], [6.018, 1.005, -12.071], [6.015, 4.264, -11.58], [2.001, 4.264, -11.58], [2.005, 7.627, -11.345], [6.019, 7.627, -11.344], [6.026, 9.712, -10.038], [2.011, 9.712, -10.038], [6.028, 2.298, -9.992], [2.013, 2.298, -9.992], [6.024, 5.861, -9.742], [2.009, 5.861, -9.743], [8.033, 10.035, -8.644], [4.019, 10.036, -8.644], [0.006, 2.091, -8.574], [4.02, 2.091, -8.574], [0.002, 5.977, -8.395], [4.017, 5.977, -8.395], [0.002, 0.018, -7.178], [4.016, 0.018, -7.178], [0.002, 8.071, -7.1], [4.017, 8.071, -7.1], [0.002, 3.981, -7.009], [4.017, 3.981, -7.009], [6.024, 0.001, -5.728], [6.024, 4.001, -5.628], [6.024, 8.045, -5.682], [2.01, 0.001, -5.728], [2.01, 4.001, -5.628], [2.01, 8.045, -5.681], [6.022, 10.037, -4.256], [6.022, 2.007, -4.256], [6.022, 6.022, -4.256], [2.007, 10.037, -4.256], [2.007, 2.007, -4.256], [2.007, 6.022, -4.256], [0.0, 10.037, -2.844], [0.0, 2.007, -2.844], [0.0, 6.022, -2.844], [4.015, 10.037, -2.844], [4.015, 2.007, -2.844], [4.015, 6.022, -2.844], [0.0, 0.0, -1.422], [8.029, 4.015, -1.422], [8.029, 8.029, -1.422], [4.015, 12.044, -1.422], [4.015, 4.015, -1.422], [4.015, 8.029, -1.422], [6.022, 0.0, 0.0], [6.022, 4.015, 0.0], [6.022, 8.029, 0.0], [2.007, 0.0, 0.0], [2.007, 4.015, 0.0], [2.007, 8.029, 0.0], [6.022, 10.037, 1.411], [6.022, 2.007, 1.411], [6.022, 6.022, 1.411], [2.007, 10.037, 1.411], [2.007, 2.007, 1.411], [2.007, 6.022, 1.411], [0.0, 10.037, 2.822], [0.0, 2.007, 2.822], [0.0, 6.022, 2.822], [4.015, 10.037, 2.822], [4.015, 2.007, 2.822], [4.015, 6.022, 2.822], [0.0, 0.0, 4.245], [8.029, 4.015, 4.245], [8.029, 8.029, 4.245], [4.015, 12.044, 4.245], [4.015, 4.015, 4.245], [4.015, 8.029, 4.245], [6.022, -0.049, 5.698], [6.022, 4.022, 5.614], [6.022, 8.064, 5.687], [2.008, -0.066, 5.69], [2.008, 4.032, 5.675], [2.007, 8.073, 5.688], [2.004, 1.974, 7.01], [6.02, 2.027, 6.988], [6.021, 6.014, 7.002], [2.01, 6.071, 7.068], [2.006, 10.018, 7.217], [6.017, 10.022, 7.218], [4.004, 2.016, 8.383], [0.005, 2.017, 8.386], [4.044, 6.009, 8.435], [8.003, 6.009, 8.431], [4.004, 9.93, 8.71], [0.002, 9.941, 8.706], [4.786, 0.09, 9.666], [7.258, 0.098, 9.691], [8.0, 3.983, 9.834], [4.048, 3.981, 9.833], [4.698, 7.742, 10.088], [7.372, 7.757, 10.068], [2.005, 8.025, 11.16], [2.002, 2.299, 11.598], [6.015, 2.259, 11.656], [3.882, 9.962, 11.647], [0.125, 9.96, 11.644], [2.004, 11.737, 12.038], [2.004, 5.719, 11.959], [6.019, 5.803, 11.967], [6.018, 11.34, 12.294], [4.04, 4.02, 12.55], [7.996, 4.02, 12.549], [7.96, 0.917, 13.297], [7.975, 7.165, 13.169], [4.076, 0.918, 13.302], [4.063, 7.166, 13.164], [6.021, 9.02, 13.622], [2.004, 8.947, 13.649], [2.004, 2.776, 13.995], [6.019, 2.788, 14.04], [2.004, 11.143, 14.424], [2.006, 5.118, 14.365], [6.02, 5.116, 14.379], [6.02, 11.132, 14.691], [0.022, 9.433, 15.555], [3.989, 9.432, 15.553], [6.02, 7.388, 15.537], [2.004, 7.38, 15.531], [-0.002, 5.951, 15.52], [4.013, 5.953, 15.519], [0.023, 11.999, 15.78], [3.985, 11.996, 15.78], [2.004, 1.299, 15.754], [3.996, 3.361, 15.735], [0.013, 3.36, 15.735], [6.017, 1.3, 15.791], [2.006, 5.177, 16.989], [2.004, 11.186, 17.095], [6.02, 5.174, 16.993], [6.019, 11.199, 17.144], [2.005, 2.871, 17.56], [2.006, 8.886, 17.425], [6.02, 2.882, 17.558], [6.02, 8.898, 17.416], [-0.007, 7.09, 17.831], [-0.005, 1.106, 18.1], [4.019, 7.089, 17.83], [4.018, 1.106, 18.099], [0.001, 4.136, 18.955], [-0.0, 10.048, 18.962], [4.012, 4.136, 18.955], [4.012, 10.048, 18.962], [2.005, 5.928, 19.335], [2.006, 11.892, 19.403], [6.02, 5.923, 19.341], [6.02, 11.895, 19.423], [2.005, 8.223, 19.795], [2.007, 2.159, 19.9], [6.02, 8.222, 19.792], [6.022, 2.164, 19.899]]}, "structure_relaxed_in_r2scan": {"lattice_angstrom": [[8.029, 0.0, 0.0], [0.0, 12.044, 0.0], [0.004, 4.406, 37.392]], "species": ["Cu", "Cu", "Zr", "Zr", "Cu", "Cu", "Cu", "Cu", "Zr", "Zr", "Cu", "Cu", "Cu", "Cu", "Cu", "Cu", "Si", "Si", "Si", "Si", "Zr", "Zr", "Zr", "Zr", "Zr", "Zr", "Zr", "Zr", "As", "As", "Ga", "Ga", "As", "As", "As", "As", "Al", "Al", "Al", "Al", "Al", "Al", "As", "As", "As", "As", "As", "As", "Ga", "Ga", "Ga", "Ga", "Ga", "Ga", "As", "As", "As", "As", "As", "As", "Al", "Al", "Al", "Al", "Al", "Al", "As", "As", "As", "As", "As", "As", "Ga", "Ga", "Ga", "Ga", "Ga", "Ga", "As", "As", "As", "As", "As", "As", "Al", "Al", "Al", "Al", "Al", "Al", "As", "As", "As", "As", "As", "As", "Ga", "Ga", "Ga", "Ga", "Ga", "Ga", "As", "As", "As", "As", "As", "As", "Al", "Al", "Al", "Al", "Al", "Al", "As", "As", "As", "As", "As", "As", "Ga", "Ga", "Ga", "Ga", "Ga", "Ga", "Ga", "As", "As", "Zr", "Zr", "As", "As", "As", "As", "Zr", "Zr", "Zr", "Zr", "Zr", "Zr", "Si", "Si", "Si", "Si", "Cu", "Cu", "Cu", "Cu", "Zr", "Zr", "Cu", "Cu", "Cu", "Cu", "Cu", "Cu", "Cu", "Zr", "Zr", "Cu", "Cu", "Cu", "Cu", "Cu", "Si", "Si", "Si", "Si", "Zr", "Zr", "Zr", "Zr", "Zr", "Zr", "Zr", "Zr", "Si", "Si", "Si", "Si", "Cu", "Cu", "Cu", "Cu"], "cartesian_positions_angstrom": [[6.016, 5.942, -16.232], [2.001, 5.942, -16.234], [-0.005, 2.292, -16.222], [4.008, 2.292, -16.222], [4.008, 10.527, -16.102], [-0.005, 10.527, -16.102], [2.002, 12.046, -16.155], [6.016, 12.047, -16.152], [4.006, 7.944, -16.057], [-0.003, 7.944, -16.057], [4.008, 4.903, -15.564], [8.024, 4.903, -15.564], [2.002, 9.703, -14.821], [6.016, 9.703, -14.821], [2.001, 3.873, -14.834], [6.016, 3.871, -14.837], [2.002, 1.603, -14.452], [6.016, 1.603, -14.45], [2.002, 7.266, -14.283], [6.016, 7.267, -14.284], [-0.006, 11.846, -13.897], [4.009, 11.846, -13.897], [4.008, 5.857, -13.004], [-0.004, 5.857, -13.004], [-0.004, 2.828, -12.971], [4.007, 2.828, -12.971], [4.009, 8.763, -12.874], [8.025, 8.763, -12.874], [2.002, 10.64, -12.329], [6.017, 10.64, -12.33], [2.001, 0.963, -12.084], [6.016, 0.963, -12.082], [6.017, 4.252, -11.621], [2.002, 4.254, -11.618], [2.003, 7.694, -11.24], [6.017, 7.694, -11.24], [6.019, 9.758, -9.984], [2.005, 9.758, -9.983], [6.021, 2.287, -10.042], [2.006, 2.289, -10.042], [6.019, 5.844, -9.774], [2.004, 5.845, -9.772], [8.027, 10.084, -8.589], [4.012, 10.084, -8.589], [-0.001, 2.082, -8.595], [4.013, 2.082, -8.595], [-0.004, 5.964, -8.409], [4.012, 5.964, -8.409], [-0.001, 0.046, -7.151], [4.014, 0.046, -7.151], [-0.002, 8.072, -7.112], [4.013, 8.072, -7.112], [-0.001, 3.973, -7.024], [4.013, 3.973, -7.024], [6.021, 0.013, -5.712], [6.021, 4.0, -5.636], [6.021, 8.04, -5.687], [2.006, 0.013, -5.712], [2.006, 4.0, -5.636], [2.006, 8.04, -5.687], [6.022, 10.037, -4.256], [6.022, 2.007, -4.256], [6.022, 6.022, -4.256], [2.007, 10.037, -4.256], [2.007, 2.007, -4.256], [2.007, 6.022, -4.256], [0.0, 10.037, -2.844], [0.0, 2.007, -2.844], [0.0, 6.022, -2.844], [4.015, 10.037, -2.844], [4.015, 2.007, -2.844], [4.015, 6.022, -2.844], [0.0, 0.0, -1.422], [8.029, 4.015, -1.422], [8.029, 8.029, -1.422], [4.015, 12.044, -1.422], [4.015, 4.015, -1.422], [4.015, 8.029, -1.422], [6.022, 0.0, 0.0], [6.022, 4.015, 0.0], [6.022, 8.029, 0.0], [2.007, 0.0, 0.0], [2.007, 4.015, 0.0], [2.007, 8.029, 0.0], [6.022, 10.037, 1.411], [6.022, 2.007, 1.411], [6.022, 6.022, 1.411], [2.007, 10.037, 1.411], [2.007, 2.007, 1.411], [2.007, 6.022, 1.411], [0.0, 10.037, 2.822], [0.0, 2.007, 2.822], [0.0, 6.022, 2.822], [4.015, 10.037, 2.822], [4.015, 2.007, 2.822], [4.015, 6.022, 2.822], [0.0, 0.0, 4.245], [8.029, 4.015, 4.245], [8.029, 8.029, 4.245], [4.015, 12.044, 4.245], [4.015, 4.015, 4.245], [4.015, 8.029, 4.245], [6.022, -0.058, 5.671], [6.022, 3.998, 5.612], [6.022, 8.045, 5.656], [2.007, -0.071, 5.673], [2.008, 4.016, 5.669], [2.008, 8.05, 5.666], [2.007, 1.959, 7.02], [6.022, 1.997, 7.007], [6.023, 5.997, 6.999], [2.01, 6.052, 7.073], [2.008, 9.998, 7.186], [6.021, 10.002, 7.175], [4.009, 1.969, 8.413], [0.006, 1.968, 8.413], [4.051, 5.987, 8.442], [7.998, 5.985, 8.439], [4.015, 9.892, 8.604], [-0.001, 9.893, 8.601], [4.755, 0.01, 9.698], [7.288, 0.01, 9.698], [7.985, 3.959, 9.847], [4.058, 3.959, 9.848], [4.71, 7.743, 10.057], [7.342, 7.743, 10.05], [2.005, 8.051, 11.113], [2.005, 2.276, 11.683], [6.02, 2.228, 11.714], [3.947, 9.969, 11.57], [0.063, 9.97, 11.568], [2.005, 11.652, 12.143], [2.005, 5.744, 11.97], [6.02, 5.843, 11.981], [6.02, 11.336, 12.415], [4.059, 4.049, 12.565], [7.981, 4.049, 12.565], [7.976, 0.939, 13.361], [7.994, 7.224, 13.124], [4.064, 0.939, 13.36], [4.046, 7.224, 13.123], [6.02, 9.045, 13.619], [2.005, 9.051, 13.669], [2.005, 2.815, 14.025], [6.02, 2.824, 14.059], [2.005, 11.23, 14.558], [2.005, 5.162, 14.379], [6.02, 5.169, 14.395], [6.02, 11.174, 14.76], [0.005, 9.481, 15.616], [4.005, 9.48, 15.616], [6.02, 7.435, 15.572], [2.005, 7.429, 15.55], [-0.0, 6.033, 15.501], [4.011, 6.033, 15.5], [0.018, 12.046, 15.82], [3.993, 12.046, 15.82], [2.005, 1.359, 15.813], [4.013, 3.447, 15.776], [-0.002, 3.446, 15.776], [6.02, 1.351, 15.835], [2.005, 5.208, 17.035], [2.006, 11.223, 17.159], [6.02, 5.205, 17.04], [6.02, 11.229, 17.202], [2.005, 2.907, 17.598], [2.005, 8.914, 17.468], [6.02, 2.908, 17.606], [6.02, 8.923, 17.476], [-0.005, 7.097, 17.856], [-0.001, 1.126, 18.144], [4.016, 7.097, 17.856], [4.012, 1.126, 18.144], [-0.005, 4.159, 19.02], [0.005, 10.047, 19.016], [4.016, 4.159, 19.02], [4.006, 10.047, 19.016], [2.005, 5.956, 19.384], [2.005, 11.9, 19.454], [6.02, 5.96, 19.388], [6.02, 11.903, 19.466], [2.006, 8.243, 19.826], [2.005, 2.178, 19.929], [6.02, 8.246, 19.826], [6.02, 2.179, 19.934]]}}], "notes_on_the_results": {"notes": ["the search could add or remove atoms at the chemical potentials given, as if from a reservoir, and the interface energy includes what that gained; had the two crystals been their only source, with pure elements left over or the alloy's proportions shifted, the same cells would give 1.44 J/m², or less if those elements reacted in turn", "along (001) this ordered alloy is a stack of pure planes, and the search tried only three of each face's four endings, so which parent compound's layer meets the contact, and a surplus of up to a plane, may come from that limit or from only a slight preference"]}, "run_times": ["structure search with the learned potential PET-MAD (185 atoms): 1,041 s on 16 vCPUs (AMD EPYC).", "r²SCAN relaxation in our DFT code (185 atoms): 534 s on 16 vCPUs (AMD EPYC).", "r²SCAN single point in our DFT code (185 atoms): 284 s on 60 vCPUs (AMD EPYC)."]}